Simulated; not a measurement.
{"formula": "Sc2Ag", "space_group": "Cmcm", "property": "optical response and colour of a metal", "method": {"name": "r²SCAN", "program": "dft", "known_error": "In our tests on 21 metals, its reflectance near 633 nm missed the measured one by 4 percentage points in the median, but by 19 to 28 in copper, TiN and AuAl₂, and in an earlier test by 38 in VN."}, "notes": ["The spectrum is that of independent particles, without local fields or spin–orbit coupling. The free electrons' damping isn't calculated, but taken as 0.1 eV. The transitions between bands are smeared by 0.1 eV, and their lifetimes, which would smooth peaks and dips, are left out.", "A reflectance is a flat surface's at normal incidence, and the colour is that of its mirror reflection in daylight. They and ε are means over polarisations. The film is free-standing and has that mean ε, and the sunlight is AM1.5G. The sphere is far smaller than the wavelength, and a value for a range is a mean over photon energy.", "r²SCAN puts the filled d bands of Ag too high, so any transitions from them begin too low, in a true metal by some tenths of an eV.", "The lowest plasmon is taken as the first energy at which ε₁ rises through zero with an ε₂ under 2, or under 5 if that zero is sharp. The strongest peak of energy loss can lie far higher. Over 8 eV ε₁ often grazes zero, so the plasmon can be many eV wide, and another zero could have counted. Its energy hasn't been tested against measurement."], "structure": {"cell": {"a": 3.404, "b": 15.415, "c": 4.915}, "sites": [["Sc", "4c", 0, 0.0844, 0.25], ["Sc", "4c", 0, 0.7754, 0.25], ["Ag", "4c", 0, 0.427, 0.25]], "relaxed_in": "r²SCAN", "starting_structure": "a calculated one from the Alexandria database"}, "values": {"unscreened_plasma_energy_of_free_electrons_eV": 3.27, "least_unscreened_plasma_energy_over_polarisations_eV": 2.78, "polarisation_of_plasmon_and_onset": "along a", "lowest_plasmon_eV": 11.67, "interband_onset_eV": null, "reflectance_percent": {"450 nm": 46, "550 nm": 51, "633 nm": 52, "650 nm": 52}, "permittivity_at_633_nm": {"ε1": -2.4, "ε2": 14}, "interband_ε2": {"0.5 eV": 54, "0.75 eV": 42, "1 eV": 29, "1.25 eV": 19, "1.5 eV": 17, "2 eV": 14, "3 eV": 7.7, "5 eV": 4.8}, "plasmonic_quality_−ε1/ε2_at_633_nm": 0.17, "colour_CIELAB": {"L*": 77, "a*": 0, "b*": 5, "C*": 5}, "sunlight_absorbed_by_an_opaque_piece_percent": 43, "daylight_through_a_10_nm_film_percent": 35, "width_of_hyperbolic_range_eV": 0.0, "absorption_of_a_small_sphere_in_water_um2_per_um3": {"400 to 700 nm": 25, "700 to 1350 nm": 7.6}, "mean_interband_ε2_from_800_to_2500_nm": 29}, "ground_state": {"method": "r²SCAN", "program": "dft", "energy_above_hull_meV_per_atom": 42, "magnetic_order": "none"}, "notes_on_the_results": {"notes": ["The free electrons' plasma energy is 3.27 eV (3.7 along a, 2.8 along b and 3.3 along c). The plasmon is given for light polarised along a, where the crystal conducts best. That polarisation's ε₁ first rises through zero at 3.67 eV, but with an ε₂ of 6.3 that is too damped to count as a plasmon. The lowest zero that is sharp, or has little loss, is the plasmon at 11.67 eV.", "Up to 8 eV, the mean ε₂ of the transitions between bands has local peaks of 7.2 at 5.4 eV and 8.6 at 6.6 eV. For light polarised along a, the ε₂ of the transitions between bands is already over 1 at 0.3 eV, the lowest energy that is looked at, so no onset is given. A clear window, in which it stays under 1 just above the plasmon, is looked for only where the plasmon lies under 5 eV.", "At 633 nm, depending on the polarisation, it reflects 55% along a, 49% along b and 52% along c, a contrast of 6 points.", "Between 0.5 and 5 eV, a small sphere of it in water absorbs with its most prominent peak at 4.52 eV, where its cross-section for each volume is 63 μm² per μm³ and ε is −0.56 + 4.8i for the polarisation that absorbs most. The sphere's plasmon needs ε₁ near −3.5 and a small ε₂.", "From 5.44 eV to 6.30 eV, ε₁ is negative for one polarisation and positive for another, and that is the widest of several such stretches. But to count as hyperbolic it has to be larger in size than ε₂ in both, and no such range is 0.05 eV wide. Within that stretch it comes nearest at 6.00 eV, where ε is 0.01 + 6.1i along a, 1.0 + 6.1i along b and −0.86 + 5.0i along c.", "The remaining notes are on the crystal's structure and ground state.", "The crystal lies 42 meV per atom above another structure of this formula, one from Alexandria in space group Fd-3m."]}, "run_times": {"this_property": ["r²SCAN single point with independent-particle optics (6 atoms, 450 k-points, 225-point k-mesh for the optics, 101 bands, k·p interpolation between the k-points): 46 s on 4 vCPUs (Intel Xeon)."]}}